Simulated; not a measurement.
{"formula": "Y3CuO", "space_group": "Cmcm", "property": "Bader charges", "method": {"name": "r²SCAN, with Bader's analysis of the density", "program": "our DFT code", "known_error": "In our tests on over 100 crystals, our DFT code's and VASP's mean charges of an element differed by 0.01 e in the median, and by about 0.3 e at most, in perchlorates, where our DFT code's match a calculation with all the electrons."}, "notes": ["Sites are numbered by element in the order of the structure's list, and are given only where an element's atoms differ by 0.05 e or more.", "A Bader charge is not an oxidation state: in a salt it's usually smaller, and in an alloy it also counts how the atoms share the space.", "Our own script averages the atoms' charges, and gives any maximum of the density on a bond between two like atoms of a non-metal or metalloid to those atoms.", "Electrons between the atoms, as in an electride, count as an atom's unless the density has a maximum there."], "caution": "The crystal's structure or ground state is in some doubt; see the notes after the results.", "values": {"mean_charges_e": {"Y": 1.32, "Cu": -2.25, "O": -1.57}, "charges_of_unlike_sites_e": {"Y1": 1.17, "Y2": 1.39}, "mean_basin_volumes_Å3": {"Y": 18.5, "Cu": 31.3, "O": 14.0}, "electrons_outside_the_atoms_per_formula_unit": 0.13}, "structure": {"cell": {"a": 3.594, "b": 12.058, "c": 9.406}, "sites": [["Y", "4c", 0, 0.0663, 0.25], ["Y", "8f", 0, 0.3713, 0.0639], ["Cu", "4c", 0, 0.751, 0.25], ["O", "4a", 0, 0, 0]], "relaxed_in": "r²SCAN", "starting_structure": "a calculated one from the Alexandria database"}, "ground_state": {"method": "r²SCAN", "program": "our DFT code", "energy_above_hull_meV_per_atom": 40, "magnetic_order": "ferromagnetic", "kind_of_order_is_decided_in_this_method": false}, "notes_on_the_results": {"notes": ["The density has maxima away from the nuclei, whose 0.13 electrons per formula unit belong to no atom.", "The remaining notes are on the crystal's structure and ground state.", "The magnetic order is undecided, since no order with opposed spins was tried. DFT often gives a metal weak moments that the real one lacks, so this one's may not be real."]}, "run_times": {"this_property": ["Our DFT code, r²SCAN single point with Bader charges (10 atoms, 432 k-points, spin-polarised): 34 s on 16 vCPUs (AMD EPYC)."]}}